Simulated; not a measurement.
{"kind": "a ferroelectric domain wall in a random alloy", "material": "Zr₀.₉₂₉Ce₀.₀₇₁O₂", "phase": "the polar orthorhombic phase (Pca2₁), with its long axis a, its polar and spacer layers of oxygen stacked along b, and its polar axis c. Its non-polar parent is taken as the cubic fluorite", "condition": "on its own relaxed lattice", "wall": "180° wall on (010), with the tetragonal pattern reversed and the polar layers in register, which is locally Pbca", "domains": "B is A under the operation (a,b,−c) about a cation's site of the cubic fluorite. The tetragonal pattern is the oxygen columns' alternating shift along a.", "route": "As the wall moves, the threefold oxygens pass through the cations' plane, into the next tetrahedron along c. A layer that is half switched shears towards the monoclinic phase, and isn't counted as a form of this wall.", "method": "Plane-wave PAW DFT at 0 K, with no applied field and no zero-point energy, in the DFT code, whose builds are named with the runs below. The main method is r²SCAN+rVV10, on whose forces the structures were relaxed. The periodic cell has 168 sites and two walls, and is 36 Å long. It holds one random arrangement (number 1), with the guests spread evenly over the planes, and its lattice is the single domain's, relaxed in the host's shape. The wall's energy is the mean of four walls, from two cells in which the domains have changed places, so that the alloy's local preference for either domain cancels. One wall was then put at four places, 5.1 Å apart, which climbing elastic bands join. The learned potential PET-MAD proposed starts and steps. It relaxed 6 shaken copies of each single domain, 11 of each place of the wall and several starting paths for each band, and DFT tried the lowest. A copy of a single domain in which a row had reversed wasn't counted, though in a rich alloy one can be lower. The values in r²SCAN, PBEsol, LDA and HSE06 are single points on the main method's structures, stretched as each one's lattice of the pure host is, which tend to agree better than separate relaxations would. In a rich alloy the pure host's stretch leaves the other methods under stress. The DFT code's energies are on a shifted 2×2×1 k-mesh, at a cutoff of 540 eV (510 in HSE06). Its search for lower electronic states was on for each of those points, which were closed shells, without spin.", "numerical_checks": "One arrangement in a small cell is only a sample. Along one series of AlScN the wall's energy strayed from a smooth trend by up to about 20%. Barriers hold only for the cell that is named, since in AlN eight lone defects' effects on one changed by 100% of their mean size, on average, in a cell of twice the area.", "series": ["The 180° wall on (010), with the tetragonal pattern reversed and the polar layers in register, which is locally Pbca, moving so that the threefold oxygens pass through the cations' plane, into the next tetrahedron along c, in ZrO₂ alloyed with Ce, in arrangement 1, changing the share of its Zr that is replaced", "The 180° wall on (010), with the tetragonal pattern reversed and the polar layers in register, which is locally Pbca, moving so that the threefold oxygens pass through the cations' plane, into the next tetrahedron along c, in ZrO₂ with about 6% of its Zr replaced, in arrangement 1, changing the guests"], "lab_check": "No measured wall energy, barrier or binding energy was found for HfO₂ or ZrO₂, so these values are unchecked. Of the first twelve 180° walls calculated in Hf₀.₅Zr₀.₅O₂, the main method's lowest is the one that is locally Pbca, which is the one that has been imaged (PMC8814215). That is a weak test, since earlier calculations agree. A preprint's line scans find more La at two of HfO₂'s walls than in the domains (arXiv:2603.15041), and our mark, set beforehand, was that La paired with a vacancy binds by over 0.05 eV at more than half of the walls. It does so at four of the six that were calculated, one of them by only 0.07 eV, and the other two give no binding, since the vacancy hops. That too is weak, as it tests only a sign, and our rule for telling a hop was settled after those runs.", "wall_energy_mJ_per_m2": {"r²SCAN+rVV10": -25, "r²SCAN": -13, "PBEsol": -18, "LDA": -28, "HSE06": -3}, "mean_barrier_of_the_three_steps_in_both_directions_mJ_per_m2": {"r²SCAN+rVV10": 215, "r²SCAN": 222, "PBEsol": 214, "LDA": 232, "HSE06": 247}, "agreement": "The methods agree on the sign of the wall's energy, and span 89% of the largest value. The methods agree on the sign of the mean barrier to one step of the wall, and span 13% of the largest value.", "frame": "The wall lies in the xy plane, with the domain A above it and B below, and a step moves it upwards, so that B grows. From the non-polar parent, A's cations are shifted against its anions towards +x, and B's towards −x, and at a 90° wall both towards +z as well. A row is a line of atoms along x.", "steps": [{"band": 1, "cations_beside_the_oxygens_that_move": {"Zr": 8}, "barrier_upwards_and_downwards_eV": {"r²SCAN+rVV10": [0.673, 0.707], "r²SCAN": [0.7, 0.727], "PBEsol": [0.668, 0.699], "LDA": [0.718, 0.754], "HSE06": [0.782, 0.804]}}, {"band": 2, "cations_beside_the_oxygens_that_move": {"Zr": 7, "Ce": 1}, "barrier_upwards_and_downwards_eV": {"r²SCAN+rVV10": [0.781, 0.746], "r²SCAN": [0.817, 0.788], "PBEsol": [0.772, 0.741], "LDA": [0.812, 0.778], "HSE06": [0.894, 0.871]}}, {"band": 3, "cations_beside_the_oxygens_that_move": {"Zr": 8}, "barrier_upwards_and_downwards_eV": {"r²SCAN+rVV10": [0.705, 0.738], "r²SCAN": [0.733, 0.759], "PBEsol": [0.7, 0.728], "LDA": [0.753, 0.784], "HSE06": [0.814, 0.836]}}], "in_r²SCAN+rVV10": {"lattice_Å": {"a": 5.291, "b": 5.092, "c": 5.114}, "shift_between_the_domains_as_a_share_of_the_pure_host's": 1.038, "wall's_area_in_the_cell_Å2": 54.1, "pure_host's_wall_energy_mJ_per_m2": -23, "bonds_and_charges": {"about": "An ion's neighbours are the counter-ions within 1.27 times the mean of its three shortest bonds.", "in_a_single_domain": {"O": {"least_and_most_Bader_charge": [-1.36, -1.27]}, "Zr": {"ions_by_number_of_neighbours": {"7": 52}, "shortest_mean_longest_bond_Å": [2.007, 2.164, 2.3], "least_and_most_Bader_charge": [2.68, 2.7]}, "Ce": {"ions_by_number_of_neighbours": {"7": 4}, "shortest_mean_longest_bond_Å": [2.124, 2.283, 2.382], "least_and_most_Bader_charge": [2.41, 2.41]}}, "within_2.9_Å_of_the_walls": {"O": {"least_and_most_Bader_charge": [-1.36, -1.28]}, "Zr": {"ions_by_number_of_neighbours": {"7": 16}, "shortest_mean_longest_bond_Å": [2.01, 2.161, 2.266], "least_and_most_Bader_charge": [2.68, 2.69]}}}, "about_the_shift_between_the_domains": "It's the oxygens' travel on this route, which grows as the polar distortion weakens."}, "gap_on_the_k-mesh,_which_misses_Γ,_in_a_single_domain_and_with_the_walls_eV": {"r²SCAN+rVV10": [2.42, 2.41], "HSE06": [4.04, 4.01]}, "structure_in_r²SCAN+rVV10": {"about": "The atoms within 2.9 Å of the plane where the domains were joined, in Å.", "cell": [[5.114, 5.291, 0.0], [-5.114, 5.291, 0.0], [-0.003, 0.001, 35.568]], "atoms": ["O -0.582 1.974 -2.125", "O -3.144 5.977 -2.131", "O -0.589 4.605 -2.894", "O 1.960 3.345 -2.873", "O -0.606 7.248 -2.139", "O -3.163 0.688 -2.144", "O -3.135 3.328 -2.862", "Zr 0.073 0.179 -1.180", "Zr 2.620 2.478 -1.154", "Zr 0.065 5.468 -1.163", "Zr -2.483 2.461 -1.170", "O 1.346 1.391 0.239", "O -1.206 6.542 0.214", "O 1.312 3.926 -0.199", "O 3.884 4.029 -0.265", "O 1.346 6.661 0.218", "O -1.210 1.250 0.224", "O -3.788 3.910 -0.220", "O -1.235 4.021 -0.213", "Zr 0.005 2.824 1.151", "Zr -2.530 5.098 1.152", "Zr 0.067 8.117 1.151", "Zr 2.598 5.120 1.145", "O 0.515 1.894 2.895", "O -1.835 5.910 2.875", "O 0.767 4.508 2.234", "O 3.325 3.338 2.032", "O -4.403 4.589 2.168", "O -1.894 3.290 2.125"]}, "run_times": ["r²SCAN+rVV10 relaxation of the unit cell, with starts or steps proposed by the learned potential PET-MAD, and its Berry phases (12 atoms): 42 s on 8 vCPUs (AMD EPYC).", "r²SCAN+rVV10 relaxations and elastic bands of a clean wall in the DFT code, with starts or steps proposed by the learned potential PET-MAD and a rough term for long-range fields (84 atoms): 971 s on 16 vCPUs (AMD EPYC).", "r²SCAN+rVV10 single points, with a search for lower electronic states, 2 runs (84 to 168 atoms): 196 to 1,625 s each on 16 vCPUs (AMD EPYC, Intel Xeon).", "r²SCAN+rVV10 relaxations of the alloy's two single domains, in the DFT code, with starts or steps proposed by the learned potential PET-MAD (168 atoms): 362 s on 16 vCPUs (Intel Xeon).", "r²SCAN+rVV10 relaxations of the alloy with the wall at one place, in the DFT code, with starts or steps proposed by the learned potential PET-MAD, 5 runs (168 atoms): 132 to 437 s each on 16 vCPUs (AMD EPYC 9R45, Intel Xeon, Intel Xeon 6975P-C).", "r²SCAN+rVV10 elastic bands of one step of the wall, in the DFT code, with starts or steps proposed by the learned potential PET-MAD, 3 runs (168 atoms): 965 to 1,545 s each on 16 vCPUs (Intel Xeon).", "r²SCAN relaxation of the unit cell, with starts or steps proposed by the learned potential PET-MAD, and its Berry phases (12 atoms): 49 s on 8 vCPUs (AMD EPYC).", "r²SCAN single points, with a search for lower electronic states (168 atoms): 1,909 s on 16 vCPUs (Intel Xeon).", "PBEsol relaxation of the unit cell, with starts or steps proposed by the learned potential PET-MAD, and its Berry phases (12 atoms): 51 s on 8 vCPUs (AMD EPYC).", "PBEsol single points, with a search for lower electronic states (168 atoms): 1,036 s on 16 vCPUs (Intel Xeon).", "LDA relaxation of the unit cell, with starts or steps proposed by the learned potential PET-MAD, and its Berry phases (12 atoms): 42 s on 8 vCPUs (AMD EPYC).", "LDA single points, with a search for lower electronic states (168 atoms): 594 s on 16 vCPUs (AMD EPYC).", "HSE06 relaxation of the unit cell, with starts or steps proposed by the learned potential PET-MAD (12 atoms): 51 s on 8 vCPUs (AMD EPYC).", "HSE06 single points, with a search for lower electronic states (168 atoms): 12,943 s on 16 vCPUs (AMD EPYC)."]}